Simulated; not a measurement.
{"formula": "Cr2GeC", "space_group": "P6_3/mmc", "property": "the elastic constants, and the bulk, shear and Young's moduli", "method": {"name": "small strains, starting from the crystal as relaxed in r²SCAN", "program": "VASP 6.6.1", "run_in": "r²SCAN", "as_run": ["VASP strained the relaxed crystal, in r²SCAN."], "in_general": "The cell is strained slightly along each independent direction, its atoms are relaxed, and the elastic constants are read from the stresses, in the ground state's own method and magnetic order. The moduli are Hill's means for a dense polycrystal at 0 K. They say how a perfect crystal gives at first, and nothing of when it yields or breaks. Our DFT code, VASP or ABINIT gives the forces and stresses, and our own scripts fit the constants to them. Outside our DFT code they also relax the atoms, and they correct VASP's stress for its cutoff."}, "notes": ["VASP strained the relaxed crystal, in r²SCAN."], "structure": {"cell": {"a": 3.026, "c": 12.041}, "sites": [["Cr", "4f", "1/3", "2/3", 0.5852], ["Ge", "2c", "1/3", "2/3", 0.25], ["C", "2a", 0, 0, 0]], "relaxed_in": "r²SCAN", "starting_structure": "a calculated one from the Materials Project"}, "values": {"bulk_modulus_in_GPa": 93, "shear_modulus_in_GPa": 83, "Young's_modulus_in_GPa": 191}, "notes_on_the_results": {"notes": ["Elastic constants in GPa (atoms relaxed under strains of about 2%, x along a and y in the plane of a and b): C₁₁ = 209, C₁₂ = 75.7, C₁₃ = 23.6, C₃₃ = 186, C₄₄ = 96.7.", "A polycrystal, by Hill's mean: bulk modulus 93.2 GPa, shear modulus 82.6 GPa, Young's modulus 191 GPa, Poisson's ratio 0.16."]}, "run_times": {"this_calculation": ["The learned potential PET-OMat, finite-difference Hessian to precondition DFT's relaxation, 5 runs (8 atoms): 8 s each on 4 vCPUs (Intel Xeon), summing to 40 s.", "VASP, r²SCAN relaxation in a fixed cell for the elastic constants, 3 runs (8 atoms, 2,904 k-points, spin-polarised): from 18 min (2 steps) to 27 min (3 steps) on 16 vCPUs, summing to 63 min.", "VASP, r²SCAN relaxation in a fixed cell for the elastic constants, 2 runs (8 atoms, 2,904 k-points, spin-polarised): 65 min (3 steps) and 2.0 h (4 steps) on 32 vCPUs (Intel Xeon).", "Together these used 114 vCPU-hours."]}}